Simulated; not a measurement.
{"formula": "NbNi6Al", "space_group": "P4/mmm", "property": "electric field gradients and quadrupole couplings", "method": {"name": "r²SCAN", "program": "our DFT code", "known_error": "In our tests on 74 crystals, 83 quadrupole couplings of various elements lay typically 10% from the measured ones, and within 25% four times in five, though small ones can be far off."}, "notes": ["The gradients are for atoms at rest. Vzz is the tensor's principal value of largest size. A coupling is the size of eQVzz/h, for the isotope's tabulated quadrupole moment Q (Stone, IAEA, INDC(NDS)-0833, 2021). A site's number counts its element's sites in the structure's order."], "caution": "Some of these results are doubtful; see the notes after them.", "values": {"sites": {"Nb": {"Vzz_1e21_V_per_m2": 1.9, "asymmetry": 0.0, "isotope": "93Nb", "quadrupole_coupling_size_MHz": 14.7, "highest_NQR_line_MHz": 2.45}, "Ni1": {"Vzz_1e21_V_per_m2": -3.84, "asymmetry": 0.0, "isotope": "61Ni", "quadrupole_coupling_size_MHz": 15.0, "highest_NQR_line_MHz": 7.52}, "Ni2": {"Vzz_1e21_V_per_m2": -3.22, "asymmetry": 0.0, "isotope": "61Ni", "quadrupole_coupling_size_MHz": 12.6, "highest_NQR_line_MHz": 6.3}, "Ni3": {"Vzz_1e21_V_per_m2": -3.37, "asymmetry": 0.23, "isotope": "61Ni", "quadrupole_coupling_size_MHz": 13.2, "highest_NQR_line_MHz": 6.67}, "Al": {"Vzz_1e21_V_per_m2": -0.05, "asymmetry": 0.0, "Vzz_axis": "along c", "isotope": "27Al", "quadrupole_coupling_size_MHz": 0.188, "highest_NQR_line_MHz": 0.057}}}, "structure": {"cell": {"a": 3.598, "c": 7.094}, "sites": [["Nb", "1a", 0, 0, 0], ["Ni", "1c", 0.5, 0.5, 0], ["Ni", "1d", 0.5, 0.5, 0.5], ["Ni", "4i", 0, 0.5, 0.2546], ["Al", "1b", 0, 0, 0.5]], "relaxed_in": "r²SCAN", "starting_structure": "a calculated one, made by putting other elements into a structure from the Materials Project or the Crystallography Open Database and relaxing it with the learned potential PET-OMat"}, "ground_state": {"method": "r²SCAN", "program": "our DFT code", "energy_above_hull_meV_per_atom": 0, "magnetic_order": "none"}, "notes_on_the_results": {"notes": ["By Löwdin's projections, Al's p orbital along the axis of Vzz holds 0.89 electrons, and the two across it 0.86 each on average. These counts move charge from anions to cations, so they compare only between sites with like neighbours, and to about 0.03 electron. In our tests an imbalance of under 0.2 electron followed the gradient poorly.", "The gradient at Ni1, Ni2 and Ni3 is less sure than the known error says. In our repeats of gradients over 0.3 × 10²¹ V/m² that passed our other checks, our DFT code's and VASP's sizes differed by over a quarter at 17 of 48 sites of Ni and 12 of 44 of Ir, against 4% of all others.", "At Nb, Ni1, Ni2 and Ni3, a coarser mesh of k-points may change the gradient by up to a quarter, or by 0.04 × 10²¹ V/m² where it is small."]}, "run_times": {"this_property": ["Our DFT code, r²SCAN single point with electric field gradients (8 atoms, 4,096 k-points): 19 s on 16 vCPUs (AMD EPYC).", "Our DFT code, r²SCAN single point with electric field gradients (8 atoms, 1,944 k-points): 31 s on 4 vCPUs (AMD EPYC).", "Our DFT code, r²SCAN single point (8 atoms, 968 k-points): 25 s on 4 vCPUs (AMD EPYC).", "Together these used 8.8 vCPU-minutes."]}}